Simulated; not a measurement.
{"formula": "Li2SrCaSb2", "space_group": "P-3m1", "property": "band gap", "method": {"name": "HSE06, without phonons or spin–orbit coupling, but for the values that name the coupling", "program": "dft", "known_error": "In our tests on 27 semiconductors to which it gave under 1 eV, HSE06 missed the measured gap by 0.2 eV on average."}, "notes": ["The change that spin–orbit coupling makes to the gap is from HSE06 made self-consistent with it.", "In our tests on 16 gaps under 4 eV, HSE06 with the coupling was 0.2 eV narrower than measured on average, and it can be 1 eV narrower in an ionic crystal."], "structure": {"cell": {"a": 4.745, "c": 7.973}, "sites": [["Li", "2d", "1/3", "2/3", 0.3038], ["Sr", "1a", 0, 0, 0], ["Ca", "1b", 0, 0, 0.5], ["Sb", "2d", "1/3", "2/3", 0.7334]], "relaxed_in": "r²SCAN+rVV10", "starting_structure": "a calculated one from the Alexandria database"}, "values": {"band_gap_eV": 0.98, "gap_type": "indirect", "valence_top_at": "Γ", "conduction_bottom_at": "M", "least_direct_gap_eV": 1.65, "least_direct_gap_at": "Γ", "band_gap_with_spin_orbit_eV": 0.84, "least_direct_gap_with_spin_orbit_eV": 1.5}, "ground_state": {"method": "r²SCAN+rVV10", "program": "dft", "energy_above_hull_meV_per_atom": 12, "band_gap_eV": 0.79, "band_gap_with_spin_orbit_eV": 0.66, "magnetic_order": "none"}, "run_times": {"this_property": ["HSE06 single point, 2 runs (6 atoms): 6 s (36 k-points) and 11 s (144 k-points) on 16 vCPUs (Intel Xeon).", "HSE06+SOC single point (6 atoms, 36 k-points): 23 s on 16 vCPUs (Intel Xeon).", "Together these used 11 vCPU-minutes."]}}